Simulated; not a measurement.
{"formula": "Ba2InSbO", "space_group": "P2_1/m", "property": "lattice thermal conductivity", "of": {"temperature_K": 300}, "method": {"name": "the phonons' Boltzmann equation with three-phonon, four-phonon and isotope scattering, and wave-like tunnelling between branches, on forces from r²SCAN+rVV10", "program": "The DFT code, phono3py 4.13 and FourPhonon 1.3, with our own scripts for the force constants", "known_error": "In our test of r²SCAN near 300 K on 44 crystals that are bonded in three dimensions, it lay typically 13% above single crystals' measured values and 50% above polycrystals', and one in ten was off by a factor of 2."}, "notes": ["The crystal is taken as perfectly ordered, and any mixing of its elements on one kind of site, as in a solid solution, would usually lower the conductivity, and greatly if their masses differ widely.", "The conductivity is a mean over directions, for the perfect lattice as it is at 0 K, whether or not that survives to this temperature.", "The force constants were fitted to the forces in 142 randomly displaced supercells, with Born charges found by perturbation theory with r²SCAN.", "The strongest bonds set the cubic forces' share, which says little of a loosely held atom.", "The carriers' medians are weighted by the heat that each mode carries, and that of the free path needn't be the product of the other two. These medians follow whichever modes still carry the heat, so more scattering can raise them.", "The carriers' speed along a direction is only its part that way, and the figures that name no direction are of the mean.", "Branches are counted from the lowest at each wavevector.", "The phonons' mesh has 945 wavevectors, and a listed mode's share of the heat is that of all its equivalent wavevectors together. The modes nearest Γ also stand for the longer waves that the mesh misses, so their shares, and those of the lowest frequencies, depend on the mesh.", "Tunnelling between branches is in the conductivity, and is left out of the shares of the heat and of the medians.", "An element's sites are numbered in the order in which the structure lists them.", "Wavevectors q are in the reciprocal axes of the conventional cell.", "The values leave out spin–orbit coupling.", "The remaining notes are on the crystal's structure and ground state.", "The gap of an oxide of Zn, Cd, In or tetravalent Sn in r²SCAN+rVV10 is often half the real one."], "values": {"conductivity_W_per_m_K": 2.2, "conductivity_by_axis_W_per_m_K": {"a": 1.9, "b": 3.1, "c": 1.5}, "principal_conductivities_W_per_m_K": [1.5, 1.9, 3.1], "isotopically_pure_conductivity_W_per_m_K": 2.2, "conductivity_in_100_nm_grains_W_per_m_K": 1.5, "conductivity_by_axis_within_one_100_nm_grain_W_per_m_K": {"a": 1.3, "b": 2.2, "c": 1.1}, "frequency_below_which_heat_is_carried_in_100_nm_grains_cm-1": {"50%": 44, "90%": 108}, "percent_of_heat_by_the_lowest_three_branches_in_100_nm_grains": 55, "lattice_thermal_diffusivity_mm2_per_s": 1.7, "isochoric_heat_capacity_MJ_per_m3_K": 1.23, "heat_carriers": {"median_free_path_nm": 24, "median_speed_km_per_s": 1.7, "median_lifetime_ps": 14, "percent_of_heat_capacity_that_carries_half_the_heat": 1.6}, "heat_carriers_along_the_best_direction": {"median_speed_km_per_s": 1.4, "median_lifetime_ps": 11, "percent_of_heat_capacity_that_carries_half_the_heat": 1.3}, "heat_carriers_along_the_worst_direction": {"median_speed_km_per_s": 1.2, "median_lifetime_ps": 14, "percent_of_heat_capacity_that_carries_half_the_heat": 0.77}, "frequency_below_which_heat_is_carried_cm-1": {"50%": 35, "90%": 92}, "percent_of_heat_by_frequency_cm-1": {"0 to 25": 32, "25 to 50": 37, "50 to 75": 14, "75 to 100": 9, "100 to 125": 2, "125 to 150": 1, "150 to 175": 0, "175 to 200": 0, "200 to 225": 0, "225 to 250": 1, "over 250": 5}, "percent_of_heat_by_branch": {"1": 25, "2": 21, "3": 20, "4": 6, "5": 3, "6": 2, "7 to 30": 22}, "modes_that_carry_the_most_heat": [{"branch": 3, "at": "q = (0, 1/15, 0)", "equivalent_wavevectors": 2, "frequency_cm-1": 18, "speed_km_per_s": 3.6, "lifetime_ps": 77, "percent_of_heat": 2.4}, {"branch": 1, "at": "q = (0, 1/15, 0)", "equivalent_wavevectors": 2, "frequency_cm-1": 9, "speed_km_per_s": 1.9, "lifetime_ps": 240, "percent_of_heat": 2.1}, {"branch": 3, "at": "q = (1/9, 1/15, −1/7)", "equivalent_wavevectors": 4, "frequency_cm-1": 26, "speed_km_per_s": 3.4, "lifetime_ps": 35, "percent_of_heat": 1.6}, {"branch": 3, "at": "q = (1/9, 1/15, 0)", "equivalent_wavevectors": 4, "frequency_cm-1": 25, "speed_km_per_s": 3.4, "lifetime_ps": 32, "percent_of_heat": 1.6}, {"branch": 3, "at": "q = (1/9, 0, 0)", "equivalent_wavevectors": 2, "frequency_cm-1": 18, "speed_km_per_s": 3.2, "lifetime_ps": 50, "percent_of_heat": 1.4}, {"branch": 2, "at": "q = (0, 1/15, 1/7)", "equivalent_wavevectors": 4, "frequency_cm-1": 11, "speed_km_per_s": 1.8, "lifetime_ps": 100, "percent_of_heat": 1.3}, {"branch": 3, "at": "q = (0, 0, 1/7)", "equivalent_wavevectors": 2, "frequency_cm-1": 15, "speed_km_per_s": 3.0, "lifetime_ps": 65, "percent_of_heat": 1.3}, {"branch": 2, "at": "q = (1/9, 0, 0)", "equivalent_wavevectors": 2, "frequency_cm-1": 11, "speed_km_per_s": 2.1, "lifetime_ps": 110, "percent_of_heat": 1.3}], "heat_capacity_weighted_anharmonic_linewidth_percent_of_frequency": 1.6, "cubic_forces_at_classical_thermal_displacements_percent_of_harmonic": 22, "four_phonon_percent_of_heat_carrying_phonons_scattering": 7, "tunnelling_percent_of_conductivity": 3}, "structure": {"cell": {"a": 7.034, "b": 4.582, "c": 10.242, "beta": 104.78}, "sites": [["Ba", "2e", 0.1768, 0.25, 0.395], ["Ba", "2e", 0.7092, 0.25, 0.9151], ["In", "2e", 0.6479, 0.25, 0.3285], ["Sb", "2e", 0.1793, 0.25, 0.7939], ["O", "2e", 0.3454, 0.25, 0.212]], "relaxed_in": "r²SCAN+rVV10", "starting_structure": "a calculated one from the Alexandria database"}, "ground_state": {"method": "r²SCAN+rVV10", "program": "dft", "energy_above_hull_meV_per_atom": 45, "magnetic_order": "none"}, "notes_on_the_results": {"notes": ["The direction of the lowest principal value lies 6° from c.", "The conductivity would be 9% higher without four-phonon scattering, and 2% lower in the relaxation-time approximation.", "Our own correction for the longest sound waves, which phono3py's mesh samples poorly, gives 10% of the conductivity.", "The grains' walls are taken to scatter every phonon. The conductivity in grains includes 0.08 W/(m K) of tunnelling, which was calculated again with the walls' scattering added to the modes' widths. The values by axis within one grain include tunnelling.", "Tunnelling isn't calculated again for the mean values without four-phonon scattering and with one isotope of each element, but is held at 0.07 W/(m K).", "By the fitted force constants, the lowest optical mode at Γ is 36 cm⁻¹, moving the atoms mostly along a, with 41% of its kinetic energy on Ba (30% on Ba1 and 12% on Ba2), 28% on In and 27% on Sb; and the lowest mode of the waves that double the cell, at q = (0, 0, 1/2), is 20 cm⁻¹, moving the atoms mostly along a, with 43% of its kinetic energy on Ba (34% on Ba1), 28% on In and 25% on Sb. Under 40 cm⁻¹ the fit can be off by tens of cm⁻¹, and can hide a weak instability. A mode can be low because its atoms are heavy, so these shares needn't show which atom is held most loosely.", "A separate calculation of its harmonic spectrum, by frozen waves, found no imaginary mode at its own wavevectors."]}, "run_times": {"this_property": ["Drawing of randomly displaced supercells: 1 s on 4 vCPUs (AMD EPYC).", "r²SCAN+rVV10 single point, 146 runs: from 14 s (30 atoms, 3×3×3 k-mesh) to 2.0 min (50 atoms, 40 k-points) on 16 vCPUs (Intel Xeon), summing to 1.9 h.", "r²SCAN DFPT permittivity and Born charges with their ground state (10 atoms, 120 k-points, further k-points of its own for the field's response): 2.3 min on 16 vCPUs (Intel Xeon).", "phono3py and FourPhonon, phonon Boltzmann transport with three-phonon scattering and randomly sampled four-phonon processes, after a fit of force constants to given forces (10 atoms, 945 three-phonon q-points): 4.9 min on 16 vCPUs (AMD EPYC).", "Together these used 32 vCPU-hours."]}}